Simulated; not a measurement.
{"material": "amorphous Cu₅₂Zr₄₈", "family": "amorphous metals", "design": {"base": "Cu", "second": "Zr", "second_percent": 48, "third": null, "third_percent": 0, "fourth": null, "fourth_percent": 0}, "nominal_atomic_percent": {"Cu": 52.0, "Zr": 48.0}, "method": "The learned potential PET-MAD-S 1.6 cooled 6 melts of about 100 atoms (starting temperature 1600 to 1900 K) at 13 to 15 K/ps, with its pressure corrected to DFT's, to 45% of their starting temperature, and then to 300 K in a few ps. r²SCAN then relaxed each glass's atoms and volume at 0 K. So fast a quench leaves more disorder than a real glass has, and the composition may really crystallise or unmix. VASP then calculated the cells in r²SCAN at one k-point, without spin. A cell counts as relaxed if no force is over 0.15 eV/Å. A learned potential proposes how the ions follow a strain, and directions in which it slides are pinned. That can leave one cell's modulus a fifth too high. The moduli are Voigt's averages, an upper bound. Neighbours are counted within the mean of their solid-angle shells, and their means are over the atoms. The mean bond length averages each kind of bond's median. In the list of neighbours alone, the pairs of Zr with any metal are instead counted up to the first minimum in each pair's radial distribution function, pooled over our metallic glasses: 3.82 Å for Cu–Zr and 4.18 Å for Zr–Zr. Those minima are broad, and cutoffs that were 0.1 Å shorter would lower the count around Zr by 2%. The longest of those pairs needn't touch. The solid-angle shells leave out a large atom's furthest neighbours, so the mean coordination number is under this list's average of 13.2, and the mean bond length is shorter than it would be over this list's pairs. Counts up to those minima weren't in the check against measurements. The formation energy is from the elements' crystals and molecules, whose runs had their own cutoff and k-meshes, with no correction.", "check_against_measurements": {"summary": "Against measurements on amorphous metals, this method's mean error, and its root-mean-square error in a change, were: density 3% high and 9% (31 cases); Young's modulus 9% low and 17% (58 cases, and 2 with no value). Over amorphous materials of all sorts, they were 1% high and 2% for 50 bond lengths, and 1% high and 13% for 53 coordination numbers. No formation energy or thermal conductivity was compared. Magnetisations were compared almost only for alloys rich in Fe, Co and Ni. The spins start parallel, so a dilute alloy can keep a moment here and really be no ferromagnet, as Co₄₅Y₅₅ did, with 0.12 T.", "properties": {"density": {"bar": "missed, with an error in a change of 9%, against a bar of 5.5% and 80% for predicting no change", "least_change_taken_as_resolved": "10%"}, "Young's modulus": {"bar": "missed, with an error in a change of 17% (20% among films), against a bar of 11% and 81% for predicting no change", "least_change_taken_as_resolved": "22%"}}}, "density_g_per_cm3": {"mean": 7.437, "standard_error": 0.003, "cells": 6}, "youngs_modulus_gpa": null, "mean_coordination": {"mean": 12.047, "standard_error": 0.041, "cells": 6}, "mean_bond_length_angstrom": {"mean": 2.886, "standard_error": 0.002, "cells": 6}, "formation_energy_ev_per_atom": {"mean": -0.055, "standard_error": 0.002, "cells": 6}, "reuss_lower_bound_on_youngs_modulus_gpa": null, "neighbours": {"Cu": {"Cu": {"number": 4.346, "median_distance_angstrom": 2.583}, "Zr": {"number": 6.814, "median_distance_angstrom": 2.835}}, "Zr": {"Cu": {"number": 7.382, "median_distance_angstrom": 2.835}, "Zr": {"number": 7.986, "median_distance_angstrom": 3.308}}}, "notes_on_the_results": {"why_null": "Values of youngs_modulus_gpa and reuss_lower_bound_on_youngs_modulus_gpa that aren't known to be sound are left out."}, "run_times": ["melt and quench on the learned potential PET-MAD-S 1.6 (with VASP's single points, to correct its pressure), 6 runs (100 atoms): 5,885 to 7,766 s each on 4 vCPUs (AMD EPYC).", "r²SCAN relaxation in VASP, 6 runs (100 atoms): 1,244 to 6,625 s each on 16 vCPUs (AMD EPYC, Intel Xeon).", "r²SCAN elastic constants in VASP, 6 runs (100 atoms): 1,714 to 3,590 s each on 16 vCPUs (AMD EPYC, Intel Xeon)."]}